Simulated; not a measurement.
{"formula": "Ba2Au3AlSn4", "space_group": "P-4m2", "property": "relaxed structure and formation energy", "method": {"name": "r²SCAN", "program": "dft", "known_error": "On alloys and other crystals with few anions or none in our tests, it missed measured formation enthalpies by 0.05 eV per atom and volumes by 1.5% on average. Its competing phases and elements may have used any of our builds. Put on one zero, their energies agreed within 0.13 meV per atom in nine of ten, but about one magnetic run in fifty ended in another state."}, "notes": ["A learned potential took the relaxation's first steps, and DFT finished it. No distortion of lower symmetry was looked for, except any that an order of spins or orbitals brings, so the crystal may be unstable against one.", "The values with spin–orbit coupling rest on a further run, with no atom moved. All the others leave it out.", "The hull is built from a list of measured and predicted phases of these elements, in the same method. Most of those were relaxed by a learned potential and then loosely by DFT, which in a few left the potential's cell as it was.", "In our tests the cohesive energies of 22 transition metals missed by 0.4 eV per atom on average, and a compound carries its elements' errors in proportion.", "The states at the Fermi level are averaged over about 0.1 eV.", "A label such as Au1 counts that element's sites, in the structure's order.", "The formation energy is relative to bcc Ba, fcc Au, fcc Al and grey Sn.", "Our list of phases has no other structure of this formula, so none was compared.", "r²SCAN puts grey tin, the reference for Sn, about 0.1 eV per atom too far below white tin, the metal (against the real difference in Mehl et al., arXiv:2010.07168). So a metal's formation energy can be about 0.1 eV too high for each Sn atom, as our fit to measured intermetallics also finds, with a wide scatter. That changes its energy above the hull only where elemental Sn is a competing phase."], "structure": {"cell": {"a": 4.743, "c": 11.652}, "sites": [["Ba", "2g", 0, 0.5, 0.2474], ["Au", "1a", 0, 0, 0], ["Au", "2g", 0, 0.5, 0.6328], ["Al", "1b", 0.5, 0.5, 0], ["Sn", "1c", 0.5, 0.5, 0.5], ["Sn", "1d", 0, 0, 0.5], ["Sn", "2g", 0, 0.5, 0.8688]], "relaxed_in": "r²SCAN", "before_relaxation": {"source": "a calculated one from the Alexandria database", "space_group": "P-4m2", "cell": {"a": 4.804, "c": 11.684}, "sites": [["Ba", "2g", 0, 0.5, 0.2455], ["Au", "1a", 0, 0, 0], ["Au", "2g", 0, 0.5, 0.6337], ["Al", "1b", 0.5, 0.5, 0], ["Sn", "1c", 0.5, 0.5, 0.5], ["Sn", "1d", 0, 0, 0.5], ["Sn", "2g", 0, 0.5, 0.87]]}}, "values": {"formation_energy_eV_per_atom": -0.596, "energy_above_hull_meV_per_atom": 42, "cohesive_energy_eV_per_atom": 3.69, "band_gap_eV": 0.0, "states_at_fermi_level_per_eV_per_atom": 0.37, "unenhanced_sommerfeld_coefficient_mJ_per_K2_per_mol_of_atoms": 0.86, "density_g_per_cm3": 8.66, "volume_Å3_per_atom": 26.22, "magnetic_order": "none", "formation_energy_with_spin_orbit_eV_per_atom": -0.605, "band_gap_with_spin_orbit_eV": 0.0, "states_at_fermi_level_with_spin_orbit_per_eV_per_atom": 0.35, "dimensions_of_bonding": 3, "is_polar": false, "nearest_neighbours_Å": {"Au–Sn": 2.75, "Al–Sn": 2.82, "Ba–Sn": 3.62}, "neighbours": {"Ba": "8 Sn (4 at 3.62 and 4 at 3.78 Å), 6 Au (4 at 3.63 and 2 at 3.73 Å) and 2 Al at 3.73 Å [1 more Sn at 4.41 Å]", "Au1": "4 Sn at 2.82 Å, 4 Al at 3.35 Å and 4 Ba at 3.73 Å", "Au2": "5 Sn (1 at 2.75 and 4 at 2.83 Å) and 4 Ba at 3.63 Å", "Al": "4 Sn at 2.82 Å, 4 Au at 3.35 Å and 4 Ba at 3.73 Å", "Sn1 and Sn2": "4 Au at 2.83 Å, 4 Sn at 3.35 Å and 4 Ba at 3.78 Å [distorted cuboctahedron]", "Sn3": "3 Au (1 at 2.75 and 2 at 2.82 Å), 2 Al at 2.82 Å and 4 Ba at 3.62 Å"}, "lowest_mixture_of_other_formulas": [{"formula": "BaAuSn2", "space_group": "Cmcm", "share_of_atoms": 0.6, "formation_energy_eV_per_atom": -0.675, "structure_is_by_analogy": true}, {"formula": "BaAu2Sn2", "space_group": "P4/nmm", "share_of_atoms": 0.25, "formation_energy_eV_per_atom": -0.641}, {"formula": "AuAl2", "space_group": "Fm-3m", "share_of_atoms": 0.15, "formation_energy_eV_per_atom": -0.483, "structure_is_from": "the Materials Project"}], "energy_above_that_mixture_meV_per_atom": 42}, "notes_on_the_results": {"notes": ["No lower state came from starting with parallel spins."]}, "run_times": {"relaxation_and_ground_state": ["The learned potential PET-MAD, first guess at the structure, which DFT may not use (10 atoms): 15 s on 4 vCPUs (Intel Xeon).", "r²SCAN single point, 5 runs (10 atoms): from 7 s (128 k-points, light settings) to 26 s (384 k-points) on 4 vCPUs (AMD EPYC), summing to 89 s.", "r²SCAN relaxation (10 atoms, 144 k-points, 5 steps): 12 s on 16 vCPUs (AMD EPYC).", "r²SCAN single point with band energies (10 atoms, 196 k-points, bands at 104 k-points): 18 s on 16 vCPUs (AMD EPYC).", "r²SCAN single point with density of states (10 atoms, 72 k-points, 576-point k-mesh for the density of states): 34 s on 4 vCPUs (AMD EPYC).", "r²SCAN+SOC single point with density of states (10 atoms, 72 k-points, 576-point k-mesh for the density of states): 33 s on 16 vCPUs (AMD EPYC).", "Together these used 26 vCPU-minutes."]}}